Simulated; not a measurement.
{"formula": "KNaZnTe2", "space_group": "C2/c", "property": "effective masses", "method": {"name": "r²SCAN+rVV10 without spin–orbit coupling or phonons, as the bare bands' conductivity masses, averaged over each edge's carriers at 300 K", "program": "The DFT code and BoltzTraP2 26.3.1", "known_error": "In our tests against HSE06 with spin–orbit coupling, r²SCAN's mean masses were 8% off for the electrons of 12 semiconductors and 13% off for the holes of nine, which were mostly too light."}, "notes": ["A carrier's mass is the harmonic mean over directions.", "The distance to the next band is the least at one k-point, among the states within 0.1 eV of the edge.", "Spin–orbit coupling on its heavy atoms can change the masses markedly.", "The remaining notes are on the crystal's structure and ground state.", "The gap in r²SCAN+rVV10 is typically 20 to 30% too narrow, by our tests.", "With spin–orbit coupling a gap in r²SCAN+rVV10 is usually too narrow, so it needn't be nearer the real one than the gap without."], "structure": {"cell": {"a": 9.642, "b": 11.897, "c": 7.309, "beta": 127.29}, "sites": [["K", "4e", 0, 0.1285, 0.25], ["Na", "4e", 0, 0.7679, 0.25], ["Zn", "4e", 0, 0.4978, 0.25], ["Te", "8f", 0.192, 0.3902, 0.1583]], "relaxed_in": "r²SCAN+rVV10", "starting_structure": "a calculated one, made by putting other elements into a structure from the Materials Project or the Crystallography Open Database and relaxing it with the learned potential PET-OMat"}, "values": {"electron_mass_mₑ": 0.28, "electron_masses_by_direction_mₑ": {"at 11° from c": 0.26, "at 11° from the normal to the bc plane": 0.28, "along b": 0.29}, "electron_density_of_states_mass_mₑ": 0.27, "effective_density_of_conduction_states_at_300_K_per_cm3": 3.5e+18, "conduction_bottom_at": "Γ", "distance_to_the_next_conduction_band_eV": 0.4, "hole_mass_mₑ": 1.1, "hole_masses_by_direction_mₑ": {"along b": 0.66, "along [10−1]": 1.2, "at 19° from [101]": 1.9}, "hole_density_of_states_mass_mₑ": 1.1, "effective_density_of_valence_states_at_300_K_per_cm3": 2.8e+19, "valence_top_at": "Γ", "distance_to_the_next_valence_band_eV": 0.12}, "ground_state": {"method": "r²SCAN+rVV10", "program": "dft", "energy_above_hull_meV_per_atom": 50, "magnetic_order": "none"}, "run_times": {"this_property": ["r²SCAN+rVV10 single point with band energies, 6 runs (10 atoms, 36 k-points): from 9 s (bands at 54 k-points) to 23 s (bands at 320 k-points) on 16 vCPUs (Intel Xeon), summing to 82 s.", "BoltzTraP2, band interpolation and Boltzmann transport (10 atoms, 5 bands, 719 irreducible k-points): 20 s on 4 vCPUs (Intel Xeon).", "Together these used 23 vCPU-minutes."]}}